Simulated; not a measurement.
{"formula": "GaPTeSe3", "space_group": "P1", "property": "effective masses", "method": {"name": "r²SCAN+rVV10 without spin–orbit coupling or phonons, as the bare bands' conductivity masses, averaged over each edge's carriers at 300 K", "program": "The DFT code and BoltzTraP2 26.3.1", "known_error": "In our tests against HSE06 with spin–orbit coupling, r²SCAN's mean masses were 8% off for the electrons of 12 semiconductors and 13% off for the holes of nine, which were mostly too light."}, "notes": ["A carrier's mass is the harmonic mean over directions.", "The distance to the next band is the least at one k-point, among the states within 0.1 eV of the edge.", "Coordinates of k are in the reciprocal axes of the conventional cell.", "The remaining notes are on the crystal's structure and ground state.", "Without spin–orbit coupling, a narrow gap in r²SCAN+rVV10 of a compound of Sb, Te, Hg or Tl can be too wide as well as too narrow."], "values": {"electron_mass_mₑ": 0.61, "electron_masses_by_direction_mₑ": {"at 14° from [111]": 0.48, "at 16° from a": 0.61, "at 10° from [01−1]": 0.8}, "electron_density_of_states_mass_mₑ": 0.61, "effective_density_of_conduction_states_at_300_K_per_cm3": 1.2e+19, "conduction_bottom_at": "zone-boundary point k = (0, 0, 0.5)", "distance_to_the_next_conduction_band_eV": 1.06, "hole_mass_mₑ": 0.67, "hole_masses_by_direction_mₑ": {"at 14° from c": 0.42, "at 17° from [1−10]": 0.67, "at 13° from [111]": 1.7}, "hole_density_of_states_mass_mₑ": 0.74, "effective_density_of_valence_states_at_300_K_per_cm3": 1.6e+19, "valence_top_at": "zone-boundary point k = (0.5, −0.5, 0)", "distance_to_the_next_valence_band_eV": 0.67}, "structure": {"cell": {"a": 5.804, "b": 5.954, "c": 6.246, "alpha": 116.29, "beta": 117.35, "gamma": 90.65}, "sites": [["Ga", "1a", 0, 0, 0], ["P", "1a", 0.262, 0.7711, 0.5082], ["Te", "1a", 0.8555, 0.41, 0.2354], ["Se", "1a", 0.1556, 0.1139, 0.75], ["Se", "1a", 0.3775, 0.8747, 0.2634], ["Se", "1a", 0.5966, 0.6492, 0.7539]], "relaxed_in": "r²SCAN+rVV10", "starting_structure": "a calculated one from the Open Quantum Materials Database"}, "ground_state": {"method": "r²SCAN+rVV10", "program": "dft", "energy_above_hull_meV_per_atom": 59, "magnetic_order": "none"}, "run_times": {"this_property": ["r²SCAN+rVV10 single point with band energies, 5 runs (6 atoms, 4×4×4 k-mesh): from 9 s (bands at 265 k-points) to 12 s (bands at 286 k-points) on 16 vCPUs (AMD EPYC), summing to 52 s.", "BoltzTraP2, band interpolation and Boltzmann transport (6 atoms, 2 bands, 683 irreducible k-points): 14 s on 4 vCPUs (AMD EPYC).", "Together these used 15 vCPU-minutes."]}}